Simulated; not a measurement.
{"formula": "K2RuCl6", "space_group": "C2/m", "property": "surface energy and band edges", "of": {"face": "(1 0 0)", "termination": "Cl, with K at 0.13 Å beneath it as cut"}, "method": {"name": "r²SCAN+rVV10 on a slab, with HSE06 for the band edges that are marked so", "program": "dft", "known_error": "Magnets with a gap are untested, and on ten faces of other crystals ionisation energies were on average 0.8 eV too low in r²SCAN and 0.4 eV off in HSE06, and up to 1.7 and 1.1 too low."}, "notes": ["The slab was started in the crystal's magnetic order, and no other was tried at the face.", "The moments are sizes, for each element's outermost atoms, however deep those lie. Each is within a sphere whose radius is about 0.4 of its atom's shortest bond, so a change in that bond at the face changes the value by that alone.", "The cut breaks 15.0 K–Cl (3.25 to 3.47 Å) bonds per nm², for the two new faces together.", "The slab's atoms weren't shaken in DFT, so any distortion that orders the orbitals at the face may have been missed. In our tests with a U on six faces whose ions have a choice of orbitals, shaking lowered two surface energies, by 12 and 23%.", "The slab is bare and stoichiometric. A learned potential (PET-OMat) chose its cut and starting positions, from which r²SCAN+rVV10 relaxed it, with its middle held. A reconstruction may have been missed.", "The remaining notes are on the crystal's structure and ground state.", "Without a U, the gap in r²SCAN+rVV10 of a compound with moments on an open d shell can be several times too narrow.", "r²SCAN+rVV10 can choose the wrong magnetic order, or give one to a crystal that really has none."], "caution": "The crystal's structure or ground state is in some doubt; see the notes after the results.", "structure": {"cell": {"a": 11.552, "b": 6.974, "c": 11.492, "beta": 104.25}, "sites": [["K", "4i", 0.1192, 0, 0.3707], ["K", "4i", 0.3785, 0, 0.1277], ["Ru", "4i", 0.2512, 0, 0.7492], ["Cl", "4i", 0.1099, 0, 0.8598], ["Cl", "4i", 0.3929, 0, 0.6398], ["Cl", "8j", 0.1411, 0.2623, 0.1239], ["Cl", "8j", 0.1429, 0.2375, 0.623]], "relaxed_in": "r²SCAN+rVV10", "starting_structure": "a calculated one from the Materials Project", "slab": {"atoms": 108, "thickness_A": 16.8, "surface_cell": {"a": 6.97, "b": 22.98, "gamma": 90.0}}}, "values": {"surface_energy_J_per_m2": 0.18, "ionisation_energy_eV": 5.81, "electron_affinity_eV": 5.43, "ionisation_energy_hse06_eV": 6.8, "electron_affinity_hse06_eV": 5.02, "gap_at_face_eV": 0.38, "tensile_surface_stress_averaged_over_directions_N_per_m": 0.0, "outer_atoms_move_out_from_slab_middle_A": {"Cl": -0.03}, "moment_within_spheres_of_topmost_atoms_μB": {"Ru": 1.33}, "their_moment_within_spheres_in_the_crystal_μB": {"Ru": 1.32}}, "ground_state": {"method": "r²SCAN+rVV10", "program": "dft", "energy_above_hull_meV_per_atom": 0, "magnetic_order": "antiferromagnetic"}, "notes_on_the_results": {"notes": ["The remaining notes are on the crystal's structure and ground state.", "The crystal's relaxation began in space group Fm-3m with 9 atoms in the primitive cell, and didn't keep that symmetry.", "The ground state leaves out spin–orbit coupling, which is strong on Ru, and can change or remove the moments, and with them the order and any gap."]}, "run_times": {"this_property": ["The learned potential PET-OMat, first guess at the structure, which DFT may not use (36 atoms): 8 s on 4 vCPUs (AMD EPYC).", "The learned potential PET-OMat, screening and relaxations of candidate slabs, 4 runs: from 2.1 min (at most 96 atoms, 1 face) to 6.3 min (at most 96 atoms, 7 faces) on 16 vCPUs, summing to 15 min.", "r²SCAN+rVV10 relaxation in a fixed cell, 6 runs (spin-polarised, cell with vacuum): from 64 s (36 atoms, 8 k-points, 4 steps) to 8.9 min (108 atoms, 4 k-points, 5 steps) on 16 vCPUs (AMD EPYC), summing to 24 min.", "r²SCAN+rVV10 single point, 12 runs (spin-polarised): from 29 s (36 atoms, 6 k-points, cell with vacuum) to 3.9 min (108 atoms, 9 k-points, cell with vacuum) on 16 vCPUs (AMD EPYC), summing to 25 min.", "r²SCAN+rVV10 single point with band energies, 5 runs (spin-polarised): from 22 s (36 atoms, 9 k-points, bands at 1 k-point) to 8.9 min (108 atoms, 9 k-points, bands at 14 k-points, cell with vacuum) on 16 vCPUs (AMD EPYC), summing to 18 min.", "HSE06 single point with band energies (36 atoms, 9 k-points, bands at 4 k-points, spin-polarised): 72 s on 32 vCPUs (AMD EPYC).", "HSE06 single point, 3 runs (spin-polarised, cell with vacuum): from 5.4 min (36 atoms, 6 k-points) to 16 min (72 atoms, 4 k-points) on 16 vCPUs, summing to 34 min.", "Together these used 32 vCPU-hours.", "These runs were for 3 cuts of its faces together."]}}